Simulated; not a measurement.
{"formula": "C13H10N2O3", "space_group": "P-1", "property": "electric field gradients and quadrupole couplings", "method": {"name": "r²SCAN+rVV10", "program": "dft", "known_error": "In our tests on 74 crystals, 83 quadrupole couplings of various elements lay typically 10% from the measured ones, and within 25% four times in five, though small ones can be far off."}, "notes": ["The gradients are for atoms at rest. Vzz is the tensor's principal value of largest size. A coupling is the size of eQVzz/h, for the isotope's tabulated quadrupole moment Q (Stone, IAEA, INDC(NDS)-0833, 2021). A site's number counts its element's sites in the structure's order.", "Our tests had no ²H, and no ¹⁴N in a molecule. Where water or a CH₃, NH₃ or NH₄ group turns, a measured coupling is an average, and can be far smaller."], "caution": "Some of these results are doubtful; see the notes after them.", "values": {"sites": {"C1": {"Vzz_1e21_V_per_m2": 3.05, "asymmetry": 0.24}, "C2": {"Vzz_1e21_V_per_m2": -3.73, "asymmetry": 0.08}, "C3": {"Vzz_1e21_V_per_m2": 3.35, "asymmetry": 0.83}, "C4": {"Vzz_1e21_V_per_m2": 1.98, "asymmetry": 0.25}, "C5": {"Vzz_1e21_V_per_m2": 4.13, "asymmetry": 0.3}, "C6": {"Vzz_1e21_V_per_m2": 1.34, "asymmetry": 0.6}, "C7": {"Vzz_1e21_V_per_m2": -3.45, "asymmetry": 0.89}, "C8": {"Vzz_1e21_V_per_m2": -3.61, "asymmetry": 0.47}, "C9": {"Vzz_1e21_V_per_m2": 1.56, "asymmetry": 0.38}, "C10": {"Vzz_1e21_V_per_m2": 3.0, "asymmetry": 0.32}, "C11": {"Vzz_1e21_V_per_m2": 1.71, "asymmetry": 0.45}, "C12": {"Vzz_1e21_V_per_m2": 2.86, "asymmetry": 0.55}, "C13": {"Vzz_1e21_V_per_m2": 3.18, "asymmetry": 0.9}, "H1": {"Vzz_1e21_V_per_m2": 2.9, "asymmetry": 0.11, "isotope": "2H", "quadrupole_coupling_size_MHz": 0.2, "highest_NQR_line_MHz": 0.156}, "H2": {"Vzz_1e21_V_per_m2": 2.82, "asymmetry": 0.04, "isotope": "2H", "quadrupole_coupling_size_MHz": 0.195, "highest_NQR_line_MHz": 0.148}, "H3": {"Vzz_1e21_V_per_m2": 3.03, "asymmetry": 0.06, "isotope": "2H", "quadrupole_coupling_size_MHz": 0.209, "highest_NQR_line_MHz": 0.16}, "H4": {"Vzz_1e21_V_per_m2": 2.93, "asymmetry": 0.08, "isotope": "2H", "quadrupole_coupling_size_MHz": 0.202, "highest_NQR_line_MHz": 0.156}, "H5": {"Vzz_1e21_V_per_m2": 3.39, "asymmetry": 0.19, "isotope": "2H", "quadrupole_coupling_size_MHz": 0.234, "highest_NQR_line_MHz": 0.187}, "H6": {"Vzz_1e21_V_per_m2": 2.75, "asymmetry": 0.06, "isotope": "2H", "quadrupole_coupling_size_MHz": 0.19, "highest_NQR_line_MHz": 0.146}, "H7": {"Vzz_1e21_V_per_m2": 2.65, "asymmetry": 0.03, "isotope": "2H", "quadrupole_coupling_size_MHz": 0.183, "highest_NQR_line_MHz": 0.139}, "H8": {"Vzz_1e21_V_per_m2": 2.93, "asymmetry": 0.11, "isotope": "2H", "quadrupole_coupling_size_MHz": 0.202, "highest_NQR_line_MHz": 0.157}, "H9": {"Vzz_1e21_V_per_m2": 2.69, "asymmetry": 0.06, "isotope": "2H", "quadrupole_coupling_size_MHz": 0.186, "highest_NQR_line_MHz": 0.142}, "H10": {"Vzz_1e21_V_per_m2": 2.97, "asymmetry": 0.06, "isotope": "2H", "quadrupole_coupling_size_MHz": 0.205, "highest_NQR_line_MHz": 0.157}, "O1": {"Vzz_1e21_V_per_m2": 13.5, "asymmetry": 0.09, "isotope": "17O", "quadrupole_coupling_size_MHz": 8.34, "highest_NQR_line_MHz": 2.5}, "O2": {"Vzz_1e21_V_per_m2": 13.3, "asymmetry": 0.07, "isotope": "17O", "quadrupole_coupling_size_MHz": 8.25, "highest_NQR_line_MHz": 2.47}, "O3": {"Vzz_1e21_V_per_m2": -13.5, "asymmetry": 0.41, "isotope": "17O", "quadrupole_coupling_size_MHz": 8.36, "highest_NQR_line_MHz": 2.43}, "N1": {"Vzz_1e21_V_per_m2": -7.28, "asymmetry": 0.25, "Vzz_axis": "towards a neighbouring C", "isotope": "14N", "quadrupole_coupling_size_MHz": 3.6, "highest_NQR_line_MHz": 2.92}, "N2": {"Vzz_1e21_V_per_m2": -7.9, "asymmetry": 0.29, "Vzz_axis": "at 89° to the line to its nearest atom, an H", "isotope": "14N", "quadrupole_coupling_size_MHz": 3.9, "highest_NQR_line_MHz": 3.21}}}, "structure": {"cell": {"a": 5.132, "b": 9.298, "c": 11.124, "alpha": 92.47, "beta": 92.69, "gamma": 94.84}, "sites": [["C", "2i", 0.0077, 0.2569, 0.0685], ["C", "2i", 0.0259, 0.0992, 0.6869], ["C", "2i", 0.0231, 0.2127, 0.9492], ["C", "2i", 0.1959, 0.6507, 0.9268], ["C", "2i", 0.1895, 0.1171, 0.8981], ["C", "2i", 0.1977, 0.0649, 0.7819], ["C", "2i", 0.2268, 0.4475, 0.6222], ["C", "2i", 0.2907, 0.6431, 0.043], ["C", "2i", 0.3754, 0.4568, 0.3135], ["C", "2i", 0.3985, 0.962, 0.7546], ["C", "2i", 0.4531, 0.4134, 0.6777], ["C", "2i", 0.4341, 0.2016, 0.3949], ["C", "2i", 0.4916, 0.6468, 0.6348], ["H", "2i", 0.0444, 0.387, 0.5942], ["H", "2i", 0.1325, 0.2218, 0.1404], ["H", "2i", 0.1778, 0.4428, 0.2752], ["H", "2i", 0.2675, 0.5974, 0.8483], ["H", "2i", 0.2441, 0.9216, 0.5795], ["H", "2i", 0.2408, 0.1686, 0.353], ["H", "2i", 0.3306, 0.0784, 0.9623], ["H", "2i", 0.4439, 0.5864, 0.0841], ["H", "2i", 0.422, 0.195, 0.4923], ["H", "2i", 0.4961, 0.3085, 0.7071], ["O", "2i", 0.1616, 0.7245, 0.1196], ["O", "2i", 0.247, 0.5896, 0.5954], ["O", "2i", 0.433, 0.0632, 0.1686], ["N", "2i", 0.103, 0.8795, 0.398], ["N", "2i", 0.3819, 0.8994, 0.6428]], "relaxed_in": "r²SCAN+rVV10", "starting_structure": "a measured one from the Crystallography Open Database"}, "ground_state": {"method": "r²SCAN+rVV10", "program": "dft", "energy_above_hull_meV_per_atom": 308, "magnetic_order": "none"}, "notes_on_the_results": {"notes": ["By Löwdin's projections, N1's p orbital along the axis of Vzz holds 1.48 electrons, and the two across it 1.14 each on average; N2's p orbital along the axis of Vzz holds 1.62 electrons, and the two across it 1.23 each on average. These counts move charge from anions to cations, so they compare only between sites with like neighbours, and to about 0.03 electron. In our tests such counts followed large changes of a gradient, but not always those of about 10%.", "Where the asymmetry is near 1, Vzz's sign and axis say little.", "The remaining notes are on the crystal's structure and ground state.", "Its volume ends 8% smaller than in the measured structure from which it began. The calculation leaves out thermal and zero-point expansion.", "In our tests on crystals of molecules, so narrow a gap in r²SCAN+rVV10 was typically 25 to 40% narrower than HSE06's, which may itself be too narrow."]}, "run_times": {"this_property": ["r²SCAN+rVV10 single point with electric field gradients (56 atoms, 80 k-points): 32 s on 16 vCPUs (Intel Xeon).", "r²SCAN+rVV10 single point (56 atoms, 80 k-points): 67 s on 16 vCPUs (Intel Xeon).", "Together these used 26 vCPU-minutes."]}}